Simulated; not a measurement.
{"material": "Al0.67Sc0.33N with La on 16.7% of the cation sites, as a (0001) film at -1% biaxial strain", "series": ["Wurtzites with 8 La on cation sites, in a cell of 48 formula units, as a film at -1% strain: the host changes", "Al0.67Sc0.33N with 8 X on cation sites, in a cell of 48 formula units, as a film at -1% strain: the element X changes", "Al0.67Sc0.33N with n La on cation sites, in a cell of 48 formula units, as a film at -1% strain: the number n changes", "Al0.67Sc0.33N with 8 La on cation sites, in a cell of 48 formula units, as a film: the strain changes"], "method": "Plane-wave PAW DFT in our DFT code, with static nuclei, in a neutral periodic cell of 48 formula units, Al24Sc16La8N48. Structures were searched with the learned potential PET-MAD, which also proposed the steps, and relaxed on r²SCAN+rVV10's forces at the k-point (¼, ¼, ¼). Values in r²SCAN, PBEsol and LDA are each relaxed again in that functional, on its own lattice, and HSE06's are single points on the r²SCAN+rVV10 structures. Energies, gaps and charges are taken on four k-points that include Γ, after a search for lower electronic states, which also tries spin in the main method, and in the others if the gap is narrow. A gap is between the last filled and the first empty level there, a defect's included. The smooth cutoff is centred at 570 eV, or 510 eV in HSE06. The film is a bulk cell with no surfaces, whose plane is held at this strain from the same composition's stress-free wurtzite phase (positive is tensile). Its height is free. The cations are in one fixed quasi-random arrangement. Coordinations are Hoppe's effective ones, with their weighted bond lengths. The dopants' and vacancies' sites aren't searched again in the reversed state, so it can differ in energy. Uniform reversal is a climbing elastic band on which the columns of atoms along c are held in step. The atoms are otherwise free. A barrier is its top over the starting state. That top wasn't tested for a second unstable direction, so a lower way may lie beside it. The polarisation is half the charge that a reversal moves along c, by Berry phases. Those phases, and the images' and the reversed state's energies, are at (¼, ¼, ¼). The steepest slope is the field along c at which the band's own path would run downhill throughout. Nothing is relaxed in a field, so it only estimates the intrinsic coercive field. Real films switch by nuclei and moving walls, at lower fields. The free path holds no atoms, and its barrier depends on the cell's size. It was searched with PET-MAD, on which its way between the saddles rests. The other methods have only the saddle that is highest in the main one.", "known_errors": ["The checks against measurements give mean differences, for r²SCAN+rVV10 unless another method is named. Our marks were set beforehand. A value's is in brackets, and changes between compositions or stresses have to be within 50% of their size, with 80% going the right way.", "The polarisation, against the remanent one of AlScN, AlBN, AlYN, AlGdN, GaScN and ZnMgO films: 7% off on 15 values (mark 10%); the changes are 37% off; 6 of 6 go the right way. This met our marks.", "The steepest slope of a uniform reversal's energy against its polarisation, in stress-free cells, against alloy films' coercive fields: 4.0 times as large on 9 values (mark 50%). This missed our marks. In clamped AlScN it's 6 times. Films switch by nuclei and moving walls.", "That slope's relative changes, against those of coercive fields: the changes are 39% off; 12 of 14 go the right way. This met our marks.", "Barriers have no measured values. Other dopants weren't checked, nor the effects of vacancies.", "VASP's r²SCAN+rVV10 differs by 1% on 6 barriers (of 228 meV per formula unit on average).", "In undoped crystals, on 24 barriers (of 409 meV per formula unit on average), the differences from the RPA are 3% for r²SCAN+rVV10, 4% for r²SCAN, 8% for PBEsol, 4% for LDA and 2% for HSE06.", "The free path is searched twice, the second time harder, and the lower sound one is kept. ", "Our DFT code warns that the Berry phases' mesh is coarse, but 2×2×4 k-points changed 7 polarisations by 0.2% at most.", "Another quasi-random arrangement of the dopants changed 12 uniform barriers by 4% on average, and 19 meV per formula unit at most."], "starting_state": {"r²SCAN+rVV10": {"a_A": 3.383, "c_A": 5.218, "c_over_a": 1.543, "mean_u": 0.3947, "least_and_most_buckling_of_a_column_A": [0.23, 0.76], "volume_per_cation_site_A3": 25.85, "by_element": {"Al": {"coordination": 3.9, "bond_A": 1.916, "bader_charge_e": 2.48}, "Sc": {"coordination": 4.0, "bond_A": 2.105, "bader_charge_e": 1.87}, "La": {"coordination": 4.1, "bond_A": 2.372, "bader_charge_e": 1.8}, "N": {"coordination": 3.4, "bond_A": 1.984, "bader_charge_e": -2.16}}, "mean_stress_in_the_plane_GPa": -2.0}, "gap_eV": {"r²SCAN+rVV10": 2.51, "HSE06": 3.28}}, "uniform_reversal": {"by the layered hexagonal structure": {"motion": "Each buckled layer flattens, and buckles the other way.", "barrier_meV_per_formula_unit": {"r²SCAN+rVV10": 295.1, "r²SCAN": 298.0, "PBEsol": 257.4, "LDA": 257.7, "HSE06": 298.1}, "polarisation_uC_per_cm2": {"r²SCAN+rVV10": 101.2, "r²SCAN": 101.2, "PBEsol": 99.8, "LDA": 100.9}, "steepest_slope_as_a_field_there_and_back_MV_per_cm": {"r²SCAN+rVV10": [29.2, 27.4], "r²SCAN": [27.1, 27.7], "PBEsol": [26.8, 26.3], "LDA": [27.9, 35.3]}, "reversed_state's_energy_meV_per_formula_unit": {"r²SCAN+rVV10": 1.5, "r²SCAN": 1.2, "PBEsol": 0.3, "LDA": 1.3}, "r²SCAN+rVV10": {"anions'_mean_travel_against_the_cations_A": 1.101, "effective_charge_of_an_anion_over_that_travel_e": -2.97, "images": {"charge_switched_uC_per_cm2": [0.0, 1.0, 3.6, 13.0, 36.0, 67.2, 100.5, 130.3, 159.8, 184.9, 197.3, 201.2, 202.5], "energy_meV_per_formula_unit": [0.0, 4.6, 20.1, 59.9, 151.5, 254.4, 294.3, 263.2, 176.3, 77.8, 24.8, 6.3, 1.5], "largest_force_left_eV_per_A": 0.08}}, "top": {"r²SCAN+rVV10": {"a_A": 3.383, "c_A": 4.919, "c_over_a": 1.454, "mean_u": 0.4997, "least_and_most_buckling_of_a_column_A": [-0.03, 0.05], "volume_per_cation_site_A3": 24.37, "by_element": {"Al": {"coordination": 3.5, "bond_A": 1.869, "bader_charge_e": 2.48}, "Sc": {"coordination": 4.1, "bond_A": 2.083, "bader_charge_e": 1.86}, "La": {"coordination": 3.9, "bond_A": 2.329, "bader_charge_e": 1.76}, "N": {"coordination": 3.1, "bond_A": 1.94, "bader_charge_e": -2.15}}, "mean_stress_in_the_plane_GPa": -15.7}, "gap_eV": {"r²SCAN+rVV10": 1.7, "HSE06": 2.3}}}}, "lowest_free_path_found": {"search": "PET-MAD relaxed 10 paths, towards 1 reversed state. The one that was kept, by its r²SCAN+rVV10 top, began as the route by the layered hexagonal structure, taken by single columns. It has 15 high summits in PET-MAD, of which r²SCAN+rVV10 refined 1.", "barrier_meV_per_formula_unit": {"r²SCAN+rVV10": 36.5, "r²SCAN": 33.4, "PBEsol": 33.1, "LDA": 35.3, "HSE06": 31.7}, "PET-MAD": {"deepest_well_on_the_way_under_both_polar_states_meV_per_formula_unit": 9}, "r²SCAN+rVV10": {"barrier_eV_per_cell": 1.75, "barrier_over_the_lowest_uniform_one": 0.12, "columns_at_the_top": {"under a fifth of the way": 9, "on their way": 2, "over four fifths of the way": 13}}, "top": {"r²SCAN+rVV10": {"a_A": 3.383, "c_A": 5.284, "c_over_a": 1.562, "mean_u": 0.5194, "least_and_most_buckling_of_a_column_A": [-0.8, 0.77], "volume_per_cation_site_A3": 26.18, "by_element": {"Al": {"coordination": 3.9, "bond_A": 1.913, "bader_charge_e": 2.48}, "Sc": {"coordination": 4.0, "bond_A": 2.102, "bader_charge_e": 1.87}, "La": {"coordination": 4.0, "bond_A": 2.362, "bader_charge_e": 1.8}, "N": {"coordination": 3.3, "bond_A": 1.98, "bader_charge_e": -2.16}}, "mean_stress_in_the_plane_GPa": -2.3}, "gap_eV": {"r²SCAN+rVV10": 2.59, "HSE06": 3.35}}}, "changes": {"from": "Al0.67Sc0.33N with La on 16.7% of the cation sites, as a (0001) film at 0% biaxial strain", "the barrier to uniform reversal by the layered hexagonal structure, in meV per formula unit": {"r²SCAN+rVV10": 40.9, "r²SCAN": 40.4, "PBEsol": 40.4, "LDA": 41.8, "HSE06": 42.7, "methods_agree_on_the_sign": "yes"}, "the barrier on the lowest free path found, in meV per formula unit": {"r²SCAN+rVV10": 0.8, "r²SCAN": 0.4, "PBEsol": 0.7, "LDA": 0.7, "HSE06": 0.4, "methods_agree_on_the_sign": "too close to tell"}, "the polarisation that reverses by the layered hexagonal structure, in μC/cm²": {"r²SCAN+rVV10": 5.8, "r²SCAN": 5.6, "PBEsol": 6.2, "LDA": 6.4, "methods_agree_on_the_sign": "yes"}}, "r²SCAN+rVV10_structure_at_the_top_by_the_layered_hexagonal_structure": {"cell_A": [[10.148, 0.0, 0.0], [0.0, 11.717, 0.0], [0.0, 0.0, 9.838]], "fractional_positions": {"Al": "0.9991 0.0052 0.0130; 0.1639 0.2453 0.9814; 0.0019 0.1586 0.2049; 0.0007 0.9994 0.4297; 0.9874 0.1444 0.7480; 0.1694 0.9339 0.2194; 0.0320 0.4978 0.4609; 0.9897 0.6824 0.7424; 0.1553 0.9323 0.7317; 0.3380 0.1627 0.2131; 0.5186 0.4044 0.2448; 0.5100 0.2410 0.4597; 0.3541 0.5059 0.9997; 0.4667 0.7531 0.0054; 0.5026 0.9250 0.1973; 0.4697 0.7517 0.4381; 0.4922 0.9227 0.7589; 0.8489 0.2428 0.0127; 0.6645 0.1718 0.2035; 0.8331 0.2484 0.4245; 0.6711 0.1580 0.7402; 0.8176 0.9260 0.1860; 0.6776 0.4816 0.4478; 0.8412 0.9211 0.7678", "Sc": "0.2035 0.4043 0.2246; 0.0409 0.5044 0.9926; 0.1428 0.7623 0.9730; 0.1292 0.7790 0.4850; 0.3247 0.0008 0.9809; 0.4964 0.2565 0.9806; 0.3546 0.9904 0.4714; 0.3329 0.1610 0.7376; 0.5316 0.3996 0.6766; 0.3007 0.6754 0.2253; 0.3725 0.5235 0.4485; 0.2991 0.6774 0.7209; 0.6624 0.0126 0.9766; 0.8655 0.4105 0.2230; 0.7995 0.7588 0.9725; 0.6213 0.6579 0.2151", "La": "0.1540 0.2289 0.4787; 0.2233 0.4161 0.7320; 0.9633 0.6824 0.2395; 0.7019 0.0041 0.4801; 0.8903 0.3961 0.7113; 0.6939 0.4908 0.9481; 0.7932 0.7305 0.4945; 0.6132 0.6639 0.7212", "N": "0.9892 0.9982 0.2125; 0.1702 0.2263 0.2181; 0.9569 0.1439 0.4533; 0.1929 0.4297 0.4593; 0.9936 0.9950 0.7304; 0.1373 0.2288 0.7425; 0.0051 0.1619 0.0011; 0.2104 0.4033 0.9944; 0.0416 0.4992 0.2047; 0.1480 0.7807 0.2239; 0.9939 0.6445 0.4985; 0.1664 0.9517 0.4485; 0.0595 0.5375 0.7491; 0.1322 0.7795 0.7324; 0.9717 0.6723 0.9850; 0.1519 0.9307 0.0018; 0.3423 0.0060 0.2162; 0.4937 0.2478 0.2073; 0.3656 0.1600 0.4880; 0.5196 0.3953 0.4545; 0.3261 0.9914 0.7374; 0.5171 0.2327 0.7341; 0.3222 0.1700 0.9628; 0.4982 0.4223 0.9698; 0.3756 0.5047 0.2329; 0.4641 0.7716 0.2086; 0.3042 0.6920 0.4609; 0.5196 0.8931 0.4763; 0.4079 0.5303 0.7164; 0.4478 0.7773 0.7348; 0.3116 0.6608 0.9856; 0.4974 0.9098 0.9799; 0.6608 0.0105 0.2081; 0.8395 0.2359 0.2137; 0.6721 0.1914 0.4420; 0.8744 0.4060 0.4415; 0.6650 0.9956 0.7502; 0.8319 0.2119 0.7242; 0.6813 0.1845 0.0002; 0.8887 0.3926 0.9835; 0.6814 0.4798 0.2365; 0.7665 0.7774 0.2137; 0.5866 0.6304 0.4380; 0.8933 0.8867 0.4686; 0.6994 0.4852 0.6591; 0.8288 0.7629 0.7589; 0.6207 0.6722 0.9886; 0.8404 0.9331 0.9853"}}, "run_times": ["one route's r²SCAN+rVV10 relaxations and elastic bands in our DFT code, with starts and steps from PET-MAD (96 atoms): 1,665 s on 8 vCPUs (AMD EPYC).", "a search for paths with PET-MAD, and its r²SCAN+rVV10 saddles in our DFT code, 2 runs (96 atoms): 3,045 to 4,446 s each on 16 vCPUs (Intel Xeon).", "r²SCAN+rVV10 single points in our DFT code, with a search for lower electronic states and Bader charges (96 atoms): 1,085 s on 8 vCPUs (Intel Xeon).", "the phases, bands and saddle relaxed again in r²SCAN, in our DFT code, with steps from PET-MAD (96 atoms): 1,015 s on 8 vCPUs (AMD EPYC).", "r²SCAN single points in our DFT code, with a search for lower electronic states (96 atoms): 443 s on 8 vCPUs (Intel Xeon).", "the phases, bands and saddle relaxed again in PBEsol, in our DFT code, with steps from PET-MAD (96 atoms): 3,137 s on 8 vCPUs (Intel Xeon).", "PBEsol single points in our DFT code, with a search for lower electronic states (96 atoms): 279 s on 8 vCPUs (Intel Xeon).", "the phases, bands and saddle relaxed again in LDA, in our DFT code, with steps from PET-MAD (96 atoms): 1,205 s on 8 vCPUs (Intel Xeon).", "LDA single points in our DFT code, with a search for lower electronic states (96 atoms): 103 s on 8 vCPUs (Intel Xeon).", "HSE06 single points in our DFT code, with a search for lower electronic states (96 atoms): 944 s on 16 vCPUs (Intel Xeon).", "r²SCAN+rVV10 single points in our DFT code, with a search for lower electronic states and Berry phases (96 atoms): 834 s on 8 vCPUs (Intel Xeon).", "r²SCAN single points in our DFT code, with a search for lower electronic states and Berry phases (96 atoms): 701 s on 8 vCPUs (AMD EPYC).", "PBEsol single points in our DFT code, with a search for lower electronic states and Berry phases (96 atoms): 714 s on 8 vCPUs (Intel Xeon).", "LDA single points in our DFT code, with a search for lower electronic states and Berry phases (96 atoms): 213 s on 8 vCPUs (Intel Xeon)."]}